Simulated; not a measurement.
{"formula": "Cs3Pm2BiSe6", "space_group": "C2/m", "property": "refractive index and optical absorption", "method": {"name": "r²SCAN+rVV10 by independent particles, moved to HSE06's gap, without excitons, local fields, phonons or spin–orbit coupling", "program": "our DFT code", "known_error": "We have no test with 4f electrons held in the core, and in our tests on 54 other crystals with direct gaps over 1.2 eV, it missed the refractive index measured below the gap by 3% on average."}, "notes": ["If p, d or f levels of Bi form a band edge, spin–orbit coupling mixes them, which can brighten a weak or forbidden transition, though not one that parity forbids, and can shrink the spread between polarisations. The 4f electrons of Pm are held in the core, so every transition from or to them is missing, and the real crystal can absorb light below these onsets.", "The onsets share the error of HSE06's gap. In our tests on 56 compounds of Tl, Pb or Bi, HSE06 without spin–orbit coupling missed the measured gap by 0.5 eV on average, and was usually too wide.", "Coordinates of k are in the reciprocal axes of the conventional cell.", "The remaining notes are on the crystal's structure and ground state.", "Pm is calculated as trivalent, with its 4f electrons held in the core, so their moment and levels are left out. Its PAW file is pslibrary's, regenerated with an added f projector that was set by agreement with VASP.", "Without spin–orbit coupling, the gap in r²SCAN+rVV10 of a compound of Pb, Bi or Po can be far wider than the real one, as it is in PbTe and Bi₂Te₃.", "With spin–orbit coupling a gap in r²SCAN+rVV10 is usually too narrow, so it needn't be nearer the real one than the gap without.", "The ground state's values with spin–orbit coupling are our DFT code's without it, plus the changes that VASP finds in r²SCAN, since our DFT code can't add it with our PAW files that hold 4f electrons in the core."], "caution": "Some of these results are doubtful; see the notes after them.", "values": {"refractive_index_at_long_wavelengths": 2.46, "electronic_permittivity": 6.05, "refractive_index_at_589_nm": 2.66, "refractive_index_at_589_nm_by_polarisation": {"perpendicular to the ab plane": 2.53, "along b": 2.73, "along a": 2.73}, "birefringence_at_long_wavelengths": 0.133, "birefringence_at_589_nm": 0.194, "abbe_number": 8.9, "onset_of_direct_absorption_at_1_per_μm_eV": 3.27, "onset_above_band_gap_eV": 0.33, "onset_of_direct_absorption_at_10_per_μm_eV": 3.45, "direct_absorption_at_589_nm_per_μm": 0, "efficiency_of_an_ideal_solar_cell_0.5_μm_thick_by_direct_absorption_percent": 2.2}, "structure": {"cell": {"a": 7.483, "b": 12.963, "c": 8.687, "beta": 106.68}, "sites": [["Cs", "2a", 0, 0, 0], ["Cs", "4g", 0, 0.3342, 0], ["Pm", "4h", 0, 0.1668, 0.5], ["Bi", "2d", 0, 0.5, 0.5], ["Se", "4i", 0.2292, 0, 0.6918], ["Se", "8j", 0.2312, 0.3328, 0.6921]], "relaxed_in": "r²SCAN+rVV10", "starting_structure": "a calculated one from the Alexandria database"}, "ground_state": {"method": "r²SCAN+rVV10", "program": "our DFT code", "energy_above_hull_meV_per_atom": 0, "magnetic_order_without_4f_moments": "none"}, "notes_on_the_results": {"notes": ["Every transition is moved up by 0.46 eV, which makes the least direct gap 3.25 eV, as in HSE06. The band gap in HSE06 is 2.94 eV, and without phonons nothing is absorbed between the two.", "The transition across r²SCAN+rVV10's least direct gap, at a point near k = (0.39, 0.39, −0.47), is weak: its Kane energy 2|p|²/m is 0.36 eV, as a mean over polarisations. The first transition at that point whose mean Kane energy is 1 eV or more lies 0.59 eV higher.", "Some polarisation reaches 1 per μm at 3.25 eV, and at 3.36 eV all of them do, a spread of 0.11 eV. The first polarisation lies at 4° from a and the last perpendicular to the ab plane, 87° apart.", "Up to 10 eV, the mean ε₂, smoothed by 0.1 eV, has peaks of 12 at 4.1 eV and 7.2 at 6.2 eV.", "Sunlight (AM1.5G) offers 2.2 mA/cm² above the band gap of 2.94 eV, of which a film 500 nm thick on a mirror, with no reflection at its front, absorbs 0.9 by direct transitions. With only the radiative loss of a perfect absorber with that gap, a film's efficiency would be 2.2%. With so indirect a gap a real film also absorbs with a phonon's help, as silicon does, and could be far more efficient.", "Spin–orbit coupling, which is left out, narrows the least direct gap by an estimated 0.48 eV, and may move the onsets by as much. A solar cell's efficiency could be far from this one.", "The remaining notes are on the crystal's structure and ground state.", "The ground state's band edges weren't searched for again with spin–orbit coupling, so its gap with that may be too wide."]}, "run_times": {"this_property": ["Our DFT code, HSE06 single point with band energies (12 atoms, 3×3×3 k-mesh, bands at 7 k-points): 2.0 min on 16 vCPUs (AMD EPYC).", "Our DFT code, r²SCAN+rVV10 single point with independent-particle optics (12 atoms, 48 k-points, 160 bands, k·p interpolation between the k-points): 3.2 min on 4 vCPUs (Intel Xeon).", "Our DFT code, r²SCAN+rVV10 single point with independent-particle optics (12 atoms, 48 k-points, 1 k-point for the optics, 39 empty bands): 81 s on 4 vCPUs (Intel Xeon).", "Together these used 51 vCPU-minutes."]}}